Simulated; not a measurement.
{"formula": "Ge2As2Se5", "space_group": "P-3m1", "property": "Raman spectrum", "method": {"name": "harmonic modes at Γ, from force constants by displacements in r²SCAN+rVV10, and Born charges and Raman tensors by perturbation theory in r²SCAN, with Placzek's formula for a powder's areas at 532 nm and 300 K, off resonance", "program": "The DFT code, with our own scripts for the modes, their symmetries and their areas", "known_error": "In our tests on 40 insulators, half of 110 measured Raman lines were met within 1.4%, and nine in ten within 7%; none of those crystals had an imaginary mode at Γ."}, "notes": ["Strongest means of largest area. Widths aren't calculated, and a narrow line may stand taller.", "Only a few kinds of bond are examined in naming a mode's motion, so it may also stretch others."], "caution": "Some of these results are doubtful; see the notes after them.", "structure": {"cell": {"a": 3.849, "c": 15.819}, "sites": [["Ge", "2d", "1/3", "2/3", 0.1059], ["As", "2c", 0, 0, 0.3195], ["Se", "1a", 0, 0, 0], ["Se", "2d", "1/3", "2/3", 0.408], ["Se", "2d", "1/3", "2/3", 0.7919]], "relaxed_in": "r²SCAN+rVV10", "starting_structure": "a calculated one from the Alexandria database"}, "values": {"lines_allowed_by_symmetry": 8, "strongest_line_cm-1": null, "strongest_line_percent_of_area": null, "strongest_line_efficiency_1e-9_per_cm_per_sr": null, "total_efficiency_1e-9_per_cm_per_sr": null, "lines": [{"frequency_cm-1": 23, "symmetry": "Eg", "area_percent_of_strongest": null, "kinetic_energy_and_motion": "As 67%, Se 22%"}, {"frequency_cm-1": 59, "symmetry": "A1g", "area_percent_of_strongest": null, "kinetic_energy_and_motion": "Se 60%, As 34%"}, {"frequency_cm-1": 90, "symmetry": "Eg", "area_percent_of_strongest": null, "kinetic_energy_and_motion": "Ge 74%"}, {"frequency_cm-1": 96, "symmetry": "Eg", "area_percent_of_strongest": null, "kinetic_energy_and_motion": "Se 78%, As 17%; stretches As–Se"}, {"frequency_cm-1": 140, "symmetry": "A1g", "area_percent_of_strongest": null, "kinetic_energy_and_motion": "Se 73%, Ge 23%"}, {"frequency_cm-1": 146, "symmetry": "Eg", "area_percent_of_strongest": null, "kinetic_energy_and_motion": "Se 85%"}, {"frequency_cm-1": 200, "symmetry": "A1g", "area_percent_of_strongest": null, "kinetic_energy_and_motion": "Ge 70%, Se 30%; stretches Ge–Se"}, {"frequency_cm-1": 234, "symmetry": "A1g", "area_percent_of_strongest": null, "kinetic_energy_and_motion": "As 61%, Se 38%; stretches As–Se"}], "optical_modes_by_where_symmetry_allows_them": {"Raman": "4A1g + 4Eg", "infrared": "4A2u + 4Eu"}, "mean_electronic_permittivity": 36.53}, "ground_state": {"method": "r²SCAN+rVV10", "program": "dft", "energy_above_hull_meV_per_atom": 98, "magnetic_order": "none"}, "notes_on_the_results": {"notes": ["In r²SCAN+rVV10 the least direct gap is only 0.57 eV, under our limit of 0.7 eV, below which a response of third order depends strongly on the gap, and may not be converged. So the lines' areas are unsettled, and nothing that rests on them counts as a value.", "Its lines under 50 cm⁻¹ aren't counted among the strongest, in the shares or in the efficiencies. They lie close to the laser's own line, and their areas go nearly as the inverse square of an unsure frequency. As calculated, and in percent of the strongest line above 50 cm⁻¹, the area is 409 at 23 cm⁻¹.", "By the unsettled areas, the line of largest area above 50 cm⁻¹, at 146 cm⁻¹ and of symmetry Eg, has an efficiency of 989858 × 10⁻⁹ per cm and steradian, and 32% of the area of all the lines above 50 cm⁻¹. Together, they have 3091505 × 10⁻⁹ per cm and steradian.", "The line at 96 cm⁻¹ is 85% as strong as the strongest, so a small error could make them change places.", "For the three strongest lines above 50 cm⁻¹ by the unsettled areas, the sites with at least 15% of the kinetic energy are: Se3 (47%) and Se2 (38%) in the Eg line at 146 cm⁻¹; Se2 (42%), Se3 (37%) and As (17%) in the Eg line at 96 cm⁻¹; Ge (70%) and Se3 (29%) in the A1g line at 200 cm⁻¹. An element's sites are numbered in the structure's order.", "With a least direct gap of only 0.57 eV in r²SCAN+rVV10, the Raman strengths are rough, and in our test a gap of 1.2 eV gave ZnO the wrong strongest line. They grow fast as a gap narrows, so any error in the gap shows in them, and a laser of 2.33 eV that is near the real gap, or above it, gives other strengths, by resonance.", "An imaginary frequency means that in r²SCAN+rVV10 the crystal would distort along that vibration. Moving the atoms along the vibration at 78i cm⁻¹ would lower the space group to Cm or C2, or further, depending on how its components are combined.", "An imaginary mode, Eu at 78i cm⁻¹, isn't Raman-active, and so isn't among the lines.", "Its harmonic spectrum, by frozen waves, has a mode of 78i cm⁻¹ at Γ, so the crystal may distort at 0 K, and all of this is for the undistorted structure.", "The remaining notes are on the crystal's structure and ground state.", "At its size, the gap in r²SCAN+rVV10 is typically 20 to 40% too narrow, by our tests, and can be under half the real one."]}, "run_times": {"this_property": ["r²SCAN+rVV10 finite-difference Γ-point phonons with their ground state (9 atoms, 225 k-points): 78 s on 16 vCPUs (AMD EPYC).", "r²SCAN DFPT permittivity and Born charges with their ground state (9 atoms, 225 k-points, 900-point k-mesh for the density and further k-points of its own for the field's response): 1.8 min on 16 vCPUs (AMD EPYC).", "r²SCAN DFPT Raman tensors and χ⁽²⁾ with their ground state (9 atoms, 72 k-points, 1,620-point k-mesh for the density and further k-points of its own for the field's response): 20 min on 16 vCPUs (AMD EPYC).", "Together these used 6.2 vCPU-hours."]}}